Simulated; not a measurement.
{"subject": "Diffusion of one Ir adatom at a B step (with a triangular microfacet), with W in every second site of its edge, of Ir(111)", "series": ["Ir adatoms at a B step (with a triangular microfacet) of Ir(111), with a solute in its edge, in which the solute changes"], "substrate": "The cell has Ir₉₄W₂ and one adatom, in 10.84 × 12.72 Å at 90°, and is 24.9 Å high. It was cut from the fcc crystal (a = 3.834 Å in r²SCAN+rVV10), with close-packed rows along x, and its lowest 48 atoms are held. The slab is the vicinal (3 3 2) face, whose straight steps have no kinks and lie only five or six rows apart. The added element's arrangement is a chosen model, and wasn't compared with others, such as mixed, clustered or misfitted ones. The clean slab was relaxed in each semilocal method, also from one random shake, which found nothing lower by over 0.02 eV. No other reconstruction was tried, whatever the real face does.", "method": {"r²SCAN+rVV10": "Plane-wave PAW in the DFT code, with a cutoff of 570 eV (the middle of a smooth one), 3 × 3 k-points centred on Γ, Gaussian smearing of 0.15 eV extrapolated to zero, and a dipole correction. Spin is collinear, with a free moment. Each site and saddle is converged to 0.03 eV/Å on DFT's own forces, and each saddle's DFT curvature along its path is negative or nearly zero, unless a doubt says otherwise. Forces had an SCF tolerance of 1e-6 eV an atom, which is looser than the default. Each energy had the default, and the program's search for lower electronic states.", "PBEsol": "Converged in the same way at its own lattice constant (-0.1%), with a cutoff of 420 eV. Its points began at r²SCAN+rVV10's, and it had no search of its own for other sites or paths.", "RPBE": "Converged in the same way at its own lattice constant (+1.4%), with a cutoff of 420 eV. Its points began at r²SCAN+rVV10's, and it had no search of its own for other sites or paths.", "search": "The learned potential PET-MAD-S v1.6.0, corrected to this case's 39 r²SCAN+rVV10 points, proposed the structures. From 21 unlike places it found 9 sites and traced 6 paths between sites, and 4 exchanges with one surface atom, of which DFT followed the lowest if it came within about 0.6 eV of the hops. Every energy here is DFT's, but which sites a saddle joins, and the stability of each point in other directions, rest on that corrected potential.", "left_out": "The energies have no zero-point or thermal part, and no spin–orbit coupling. The cell is neutral, and the surface has no defects but those named."}, "known_errors": ["Against 5 measured barriers along steps, r²SCAN+rVV10's median error is 35% (0.27 eV), and against 10 measured Ehrlich–Schwoebel barriers it is 0.15 eV (120% of their mean size), with 0.68 eV the worst. PBEsol's are 39% and 136%, and RPBE's 30% and 98%. Always guessing the median measured value would err by 18% and 0.05 eV (44%), so both miss our marks. It was noticed afterwards that one measured descent probably counts from a trap at the step's brink. Counted so, r²SCAN+rVV10's median error falls to 0.10 eV (85%), which still misses. Real steps have kinks, at which descent can be easier. On flat faces, mostly of metals, r²SCAN+rVV10's barriers have a median error of 26% against 87 measurements, which misses our mark of 20%.", "Against 26 measured adsorption energies of metal atoms, nearly all on metals, r²SCAN+rVV10's median error is 26% (0.53 eV; always guessing the measured median gives 15%), and it binds too strongly in 21. That misses our mark of 10%.", "A harder search from other starts, begun on another potential, was made for 7 random cases of this sort (1 slower one had not ended, and may do worse). It changed none of 27 barriers by over 0.03 eV, and 1 more had a value in only one of the searches. Rearranged structures are only met by chance, and it met one over 0.1 eV below the usual search's lowest in none of those cases.", "In 4 random cases at steps, one more layer with a finer k-mesh and more vacuum changed barriers by a mean of 0.02 eV (4% of their mean size) and at most 0.05 eV, and adsorption energies by a mean of 0.01 eV (1% or less of their mean size) and at most 0.01 eV. It changed one case's Ehrlich–Schwoebel barriers by more, from +0.09 to -0.06 eV by a hop, and from -0.07 to -0.16 by exchange. Wider terraces weren't tried. "], "meanings": "An adsorption energy is from the clean slab and the free atom, and is negative where the atom binds. The terrace's hop runs along the step, between the first and second rows behind the edge's own. A barrier for descending counts from the lowest site at the brink, or from the terrace's if the brink has none. An Ehrlich–Schwoebel barrier is the descent's saddle less that of the terrace's hop. In an exchange the adatom takes the place of an atom of the edge, and pushes it out to the step's foot. Exchange on the terrace and along the foot isn't covered, though on some (100) faces it is the terrace's easier move.", "energies_eV": {"barrier for hopping along the step's foot": {"r²SCAN+rVV10": 1.254, "PBEsol": 1.213, "RPBE": 1.135}, "barrier for descending by a hop": {"r²SCAN+rVV10": 0.309, "PBEsol": 0.349, "RPBE": 0.324}, "Ehrlich–Schwoebel barrier, by a hop": {"r²SCAN+rVV10": -0.918, "PBEsol": -0.941, "RPBE": -0.976}, "barrier for descending by exchange": {"r²SCAN+rVV10": 0.769, "PBEsol": 0.739, "RPBE": 0.893}, "Ehrlich–Schwoebel barrier, by exchange": {"r²SCAN+rVV10": -0.458, "RPBE": -0.407}, "adsorption energy at the step's foot": {"r²SCAN+rVV10": -6.973, "PBEsol": -7.729, "RPBE": -6.048}}, "agreement_between_methods": ["The barrier for hopping along the step's foot spans 0.119 eV among these 3 methods, or 10% of their mean size.", "The adsorption energy at the step's foot spans 1.681 eV among these 3 methods, or 24% of their mean size.", "Of descent by a hop and descent by exchange, descent by a hop is lower in r²SCAN+rVV10, PBEsol and RPBE.", "They agree on the sign of each energy that more than one of them gives."], "rates_per_second": {"about": "At 25, 100, 250 and 400 °C, for crossing one copy of that saddle from the site that its barrier counts from, by transition-state theory with no tunnelling or recrossing. Every method takes r²SCAN+rVV10's prefactors, which treat the adatom alone, on a held slab, as a quantum harmonic oscillator. The prefactors haven't been checked against measurements, and an error of 0.1 eV in a barrier changes a rate 49-fold at 25 °C and 5.6-fold at 400 °C.", "hopping on the terrace": {"prefactor": "2.8e12, 2.8e12, 2.8e12, 2.7e12 (from vibrations of 2.9, 2.9 and 5.0 THz at the site, and 3.1 and 5.0 THz across the saddle)", "r²SCAN+rVV10": "1.6e3, 1.1e5, 1.5e7, 2.2e8", "PBEsol": "1.0e3, 8.0e4, 1.2e7, 1.8e8", "RPBE": "1.4e3, 1.0e5, 1.4e7, 2.1e8", "fastest_over_slowest": "1.5, 1.4, 1.3, 1.2"}, "hopping along the step's foot": {"prefactor": "2.0e12, 2.0e12, 2.0e12, 2.0e12 (from vibrations of 2.2, 2.9 and 5.0 THz at the site, and 3.5 and 4.4 THz across the saddle)", "r²SCAN+rVV10": "1.3e-9, 2.4e-5, 1.7e0, 8.3e2", "PBEsol": "6.4e-9, 8.4e-5, 4.2e0, 1.7e3", "RPBE": "1.3e-7, 9.5e-4, 2.4e1, 6.5e3", "fastest_over_slowest": "1.0e2, 40, 14, 7.8"}, "descending by a hop": {"prefactor": "1.7e12, 1.7e12, 1.7e12, 1.7e12 (from vibrations of 1.8, 3.1 and 5.5 THz at the site, and 3.3 and 5.5 THz across the saddle)", "r²SCAN+rVV10": "1.0e7, 1.1e8, 1.8e9, 8.3e9", "PBEsol": "2.2e6, 3.3e7, 7.4e8, 4.2e9", "RPBE": "5.7e6, 7.2e7, 1.3e9, 6.4e9", "fastest_over_slowest": "4.7, 3.5, 2.4, 2"}, "descending by exchange": {"prefactor": "2.8e12, 2.8e12, 2.8e12, 2.7e12 (assumed to be that for hopping on the terrace, so these rates may be tenfold off or more)", "r²SCAN+rVV10": "2.8e-1, 1.1e2, 1.1e5, 4.8e6", "PBEsol": "8.9e-1, 2.9e2, 2.1e5, 8.1e6", "RPBE": "2.2e-3, 2.4e0, 6.9e3, 5.7e5", "fastest_over_slowest": "4.0e2, 1.2e2, 30, 14"}}, "sites_and_saddles_in_r²SCAN+rVV10": {"terrace site": {"nearest_neighbours_A": "1 Ir at 2.42, 2 Ir at 2.45", "distance_beyond_the_edge's_row_A": -3.04, "height_over_the_edge's_row_A": 1.88, "most_displaced_atom_of_the_slab": "Ir, by 0.17 Å", "adatom's_Bader_charge_e": -0.1, "adatom's_Hirshfeld_moment_muB": 0.81, "cell's_moment_muB": 1.74, "change_in_the_work_function_eV": -0.34, "atoms_around_the_adatom_A": "Ir 0.00 0.00 0.00; Ir 0.00 -1.36 -2.01; Ir -1.46 1.16 -1.59; Ir 1.46 1.16 -1.59; Ir 0.00 3.36 -1.30; Ir -2.74 -1.19 -2.11; Ir 2.74 -1.19 -2.11"}, "saddle on the terrace": {"nearest_neighbours_A": "1 Ir at 2.39, 1 Ir at 2.41", "distance_beyond_the_edge's_row_A": -3.41, "height_over_the_edge's_row_A": 1.94, "most_displaced_atom_of_the_slab": "Ir, by 0.15 Å", "adatom's_Bader_charge_e": -0.06, "adatom's_Hirshfeld_moment_muB": 1.22, "cell's_moment_muB": 2.38, "change_in_the_work_function_eV": -0.36, "adatom's_rough_share_of_the_motion_along_the_path": 0.93, "atoms_around_the_adatom_A": "Ir 0.00 0.00 0.00; Ir 0.74 -0.90 -2.09; Ir -0.76 1.61 -1.62; Ir 1.99 1.47 -1.62; Ir -2.05 -0.85 -2.04; W 0.66 3.74 -1.37; Ir -0.71 -3.14 -2.51; Ir 3.40 -0.86 -2.10; Ir -3.43 1.50 -1.69; Ir -0.70 0.33 -4.11"}, "site at the brink": {"energy_over_the_terrace_site_eV": -0.68, "nearest_neighbours_A": "1 W at 2.34, 1 Ir at 2.47", "distance_beyond_the_edge's_row_A": -0.32, "height_over_the_edge's_row_A": 1.91, "most_displaced_atom_of_the_slab": "W, by 0.15 Å", "adatom's_Bader_charge_e": -0.39, "adatom's_Hirshfeld_moment_muB": 0.0, "change_in_the_work_function_eV": -0.3, "atoms_around_the_adatom_A": "Ir 0.00 0.00 0.00; W -1.37 0.62 -1.79; Ir 1.58 0.65 -1.78; Ir 0.11 -1.59 -2.14; Ir -2.64 -1.58 -2.21; Ir 2.83 -1.60 -2.21; Ir 0.09 1.96 -3.66"}, "saddle of the descent by a hop": {"energy_over_the_terrace_site_eV": -0.372, "nearest_neighbours_A": "1 W at 2.31, 1 Ir at 2.41", "distance_beyond_the_edge's_row_A": 1.48, "height_over_the_edge's_row_A": 1.23, "most_displaced_atom_of_the_slab": "W, by 0.15 Å", "adatom's_Bader_charge_e": -0.41, "adatom's_Hirshfeld_moment_muB": 0.27, "cell's_moment_muB": 0.09, "change_in_the_work_function_eV": -0.06, "adatom's_rough_share_of_the_motion_along_the_path": 0.98, "atoms_around_the_adatom_A": "Ir 0.00 0.00 0.00; W -1.38 -1.18 -1.43; Ir 1.53 -1.19 -1.42; Ir 0.07 0.06 -3.35; Ir 0.08 -3.45 -1.84; Ir -1.28 2.39 -3.04; Ir 1.43 2.38 -3.06"}, "saddle of the descent by exchange": {"energy_over_the_terrace_site_eV": 0.089, "nearest_neighbours_A": "1 W at 2.34, 2 Ir at 2.51", "distance_beyond_the_edge's_row_A": -0.83, "height_over_the_edge's_row_A": 1.43, "most_displaced_atom_of_the_slab": "W, by 0.87 Å", "adatom's_Bader_charge_e": -0.36, "adatom's_Hirshfeld_moment_muB": 0.0, "change_in_the_work_function_eV": -0.11, "adatom's_rough_share_of_the_motion_along_the_path": 0.31, "atoms_around_the_adatom_A": "Ir 0.00 0.00 0.00; W 0.00 1.93 -1.32; Ir 1.47 -1.24 -1.61; Ir -1.47 -1.24 -1.61; Ir 2.62 1.07 -1.24; Ir -2.62 1.07 -1.24; Ir 0.00 0.06 -3.51; Ir 0.00 -3.45 -2.05"}, "site at the step's foot": {"nearest_neighbours_A": "1 W at 2.43, 1 Ir at 2.55, 1 Ir at 2.62, 1 Ir at 2.69", "distance_beyond_the_edge's_row_A": 2.2, "height_over_the_edge's_row_A": 0.05, "most_displaced_atom_of_the_slab": "W, by 0.16 Å", "adatom's_Bader_charge_e": -0.32, "adatom's_Hirshfeld_moment_muB": 0.03, "cell's_moment_muB": 0.59, "change_in_the_work_function_eV": 0.01, "atoms_around_the_adatom_A": "Ir 0.00 0.00 0.00; W -1.26 -2.03 -0.46; Ir 0.15 -0.86 -2.39; Ir 1.55 -2.07 -0.43; Ir -1.21 1.45 -1.93; Ir 1.50 1.45 -2.00; Ir -2.59 -0.86 -2.32; Ir 2.89 -0.83 -2.31; Ir 0.15 3.76 -1.61"}, "saddle along the step's foot": {"energy_over_the_terrace_site_eV": -0.072, "nearest_neighbours_A": "1 Ir at 2.41, 1 Ir at 2.43, 2 Ir at 2.80", "distance_beyond_the_edge's_row_A": 2.33, "height_over_the_edge's_row_A": 0.0, "most_displaced_atom_of_the_slab": "Ir, by 0.10 Å", "adatom's_Bader_charge_e": -0.1, "adatom's_Hirshfeld_moment_muB": 0.99, "cell's_moment_muB": 1.4, "change_in_the_work_function_eV": -0.04, "adatom's_rough_share_of_the_motion_along_the_path": 0.96, "atoms_around_the_adatom_A": "Ir 0.00 0.00 0.00; Ir 0.00 -2.38 -0.37; Ir 0.00 1.38 -2.01; Ir 1.36 -0.98 -2.24; Ir -1.36 -0.98 -2.24; W 2.72 -2.31 -0.43; W -2.72 -2.31 -0.43; Ir 2.73 1.35 -1.99; Ir -2.73 1.35 -1.99; Ir 1.36 3.62 -1.60; Ir -1.36 3.62 -1.60"}}, "clean_surface": {"work_function_eV": {"r²SCAN+rVV10": 5.22, "PBEsol": 5.2, "RPBE": 4.96}}, "free_atom": {"moment_muB": {"r²SCAN+rVV10": 3.0, "PBEsol": 3.0, "RPBE": 3.0}}, "run_times": ["r²SCAN+rVV10 relaxation of a bulk metal in the DFT code (1 atoms): 12 s on 8 vCPUs (AMD EPYC).", "relaxation of the clean slab, with no result as it ran out of memory: 687 s on 16 vCPUs (Intel Xeon).", "r²SCAN+rVV10 relaxation of a clean slab (96 atoms): 3,759 s on 32 vCPUs (AMD EPYC).", "search for sites and paths on the learned potential PET-MAD-S v1.6.0 (97 atoms): 1,045 s on 8 vCPUs (AMD EPYC).", "single points that steer the search, in the DFT code, with no result as it ran out of memory, 9 runs: 391 to 1,717 s each on 16 vCPUs (AMD EPYC, Intel Xeon).", "r²SCAN+rVV10 single points that steer the search in the DFT code, 9 runs (97 atoms): 449 to 1,495 s each on 32 vCPUs (AMD EPYC, Intel Xeon).", "r²SCAN+rVV10 single points that steer the search in the DFT code (97 atoms): 838 s on 16 vCPUs (AMD EPYC).", "search for sites and paths on the learned potential PET-MAD-S v1.6.0, corrected to the DFT points so far, 4 runs (97 atoms): 410 to 475 s each on 8 vCPUs (AMD EPYC, Intel Xeon).", "convergence of a site or saddle in the DFT code, with no result as it ran out of memory, 7 runs: 596 to 1,478 s each on 16 vCPUs (AMD EPYC, Intel Xeon).", "r²SCAN+rVV10 points that settle a minimum, and its search for lower states, in the DFT code, 3 runs (97 atoms): 1,056 to 3,541 s each on 32 vCPUs (AMD EPYC, Intel Xeon).", "r²SCAN+rVV10 points that settle a saddle, and its search for lower states, in the DFT code, 4 runs (97 atoms): 2,191 to 11,424 s each on 32 vCPUs (AMD EPYC, Intel Xeon).", "single point of the clean slab, with no result as it ran out of memory: 1,068 s on 16 vCPUs (Intel Xeon).", "r²SCAN+rVV10 single point of a clean slab, with the search for lower states, in the DFT code (96 atoms): 1,798 s on 32 vCPUs (AMD EPYC).", "r²SCAN+rVV10 states of a free atom in the DFT code (1 atoms): 242 s on 8 vCPUs (AMD EPYC).", "vibrations of the adatom in the DFT code, with no result as it ran out of memory, 5 runs: 663 to 2,293 s each on 16 vCPUs (AMD EPYC, AMD EPYC 9755, Intel Xeon).", "r²SCAN+rVV10 single points for the adatom's vibrations in the DFT code, 5 runs (97 atoms): 919 to 3,133 s each on 32 vCPUs (AMD EPYC, AMD EPYC 9755).", "r²SCAN+rVV10 single points for the adatom's vibrations in the DFT code (97 atoms): 2,547 s on 16 vCPUs (Intel Xeon).", "PBEsol relaxation of a bulk metal in the DFT code (1 atoms): 8 s on 8 vCPUs (AMD EPYC).", "PBEsol relaxation of a clean slab, 2 runs (96 atoms): 81 to 514 s each on 16 vCPUs (AMD EPYC).", "PBEsol single point of a clean slab, with the search for lower states, in the DFT code (96 atoms): 872 s on 16 vCPUs (Intel Xeon).", "PBEsol states of a free atom in the DFT code (1 atoms): 30 s on 8 vCPUs (AMD EPYC).", "PBEsol points that settle a minimum, and its search for lower states, in the DFT code, 3 runs (97 atoms): 1,398 to 3,006 s each on 16 vCPUs (AMD EPYC 9755, Intel Xeon).", "PBEsol points that settle a saddle, and its search for lower states, in the DFT code, 4 runs (97 atoms): 1,262 to 2,604 s each on 16 vCPUs (Intel Xeon).", "RPBE relaxation of a bulk metal in the DFT code (1 atoms): 9 s on 8 vCPUs (AMD EPYC).", "RPBE relaxation of a clean slab, 2 runs (96 atoms): 154 to 802 s each on 16 vCPUs (AMD EPYC, Intel Xeon).", "RPBE single point of a clean slab, with the search for lower states, in the DFT code (96 atoms): 1,363 s on 16 vCPUs (AMD EPYC 9755).", "RPBE states of a free atom in the DFT code (1 atoms): 49 s on 8 vCPUs (AMD EPYC).", "RPBE points that settle a minimum, and its search for lower states, in the DFT code, 3 runs (97 atoms): 774 to 2,621 s each on 16 vCPUs (AMD EPYC, Intel Xeon).", "RPBE points that settle a saddle, and its search for lower states, in the DFT code, 4 runs (97 atoms): 896 to 2,058 s each on 16 vCPUs (AMD EPYC, Intel Xeon)."]}